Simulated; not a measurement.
{"formula": "La2MgIn5", "space_group": "I4/mmm", "property": "relaxed structure and formation energy", "method": {"name": "r²SCAN", "program": "dft", "known_error": "On alloys and other crystals with few anions or none in our tests, it missed measured formation enthalpies by 0.05 eV per atom and volumes by 1.5% on average. Its competing phases and elements may have used any of our builds. Put on one zero, their energies agreed within 0.13 meV per atom in nine of ten, but about one magnetic run in fifty ended in another state."}, "notes": ["A learned potential took the relaxation's first steps, and DFT finished it. No distortion of lower symmetry was looked for, except any that an order of spins or orbitals brings, so the crystal may be unstable against one.", "The hull is built from a list of measured and predicted phases of these elements, in the same method. Most of those were relaxed by a learned potential and then loosely by DFT, which in a few left the potential's cell as it was.", "The states at the Fermi level are averaged over about 0.1 eV.", "A label such as In1 counts that element's sites, in the structure's order.", "The formation energy is relative to double hcp La, hcp Mg and tetragonal In.", "Our list of phases has no other structure of this formula, so none was compared."], "structure": {"cell": {"a": 6.75, "c": 9.428}, "sites": [["La", "4c", 0, 0.5, 0], ["Mg", "2a", 0, 0, 0], ["In", "2b", 0, 0, 0.5], ["In", "8f", 0.25, 0.25, 0.25]], "relaxed_in": "r²SCAN", "before_relaxation": {"source": "a calculated one from the Alexandria database", "space_group": "I4/mmm", "cell": {"a": 6.775, "c": 9.444}, "sites": [["La", "4c", 0, 0.5, 0], ["Mg", "2a", 0, 0, 0], ["In", "2b", 0, 0, 0.5], ["In", "8f", 0.25, 0.25, 0.25]]}}, "values": {"formation_energy_eV_per_atom": -0.545, "energy_above_hull_meV_per_atom": 24, "cohesive_energy_eV_per_atom": 3.24, "band_gap_eV": 0.0, "states_at_fermi_level_per_eV_per_atom": 0.48, "unenhanced_sommerfeld_coefficient_mJ_per_K2_per_mol_of_atoms": 1.13, "density_g_per_cm3": 6.77, "volume_Å3_per_atom": 26.85, "magnetic_order": "none", "dimensions_of_bonding": 3, "is_polar": false, "nearest_neighbours_Å": {"In–In": 3.35, "La–In": 3.35, "Mg–In": 3.35}, "neighbours": {"La": "10 In (8 at 3.35 and 2 at 3.38 Å) and 2 Mg at 3.38 Å [cuboctahedron]", "Mg": "8 In at 3.35 Å and 4 La at 3.38 Å [cuboctahedron]", "In1": "8 In at 3.35 Å and 4 La at 3.38 Å [cuboctahedron]", "In2": "4 La at 3.35 Å, 2 Mg at 3.35 Å and 6 In (2 at 3.35 and 4 at 3.38 Å) [cuboctahedron]"}, "lowest_mixture_of_other_formulas": [{"formula": "LaIn3", "space_group": "P6_3/mmc", "share_of_atoms": 0.5, "formation_energy_eV_per_atom": -0.598, "structure_is_by_analogy": true}, {"formula": "LaMg2In2", "space_group": "I4/mmm", "share_of_atoms": 0.312, "formation_energy_eV_per_atom": -0.46, "structure_is_from": "OQMD"}, {"formula": "LaIn2", "space_group": "Imma", "share_of_atoms": 0.188, "formation_energy_eV_per_atom": -0.67, "structure_is_from": "the Materials Project"}], "energy_above_that_mixture_meV_per_atom": 24}, "notes_on_the_results": {"notes": ["The relaxed crystal is itself among the listed phases, one from Alexandria.", "No lower state came from starting with parallel or opposed spins."]}, "run_times": {"relaxation_and_ground_state": ["The learned potential PET-MAD, first guess at the structure, which DFT may not use (8 atoms): 9 s on 4 vCPUs (AMD EPYC).", "r²SCAN single point, 8 runs: from 7 s (8 atoms, 144 k-points, light settings) to 21 s (16 atoms, 72 k-points, spin-polarised, light settings) on 4 vCPUs (AMD EPYC), summing to 1.8 min.", "r²SCAN single point, 2 runs (16 atoms, 72 k-points, spin-polarised, light settings): 8 to 9 s each on 16 vCPUs (AMD EPYC).", "r²SCAN relaxation (8 atoms, 192 k-points, 4 steps): 14 s on 4 vCPUs (AMD EPYC).", "r²SCAN single point with band energies (8 atoms, 192 k-points, bands at 106 k-points): 20 s on 4 vCPUs (AMD EPYC).", "Together these used 15 vCPU-minutes."]}}